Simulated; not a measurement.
{"formula": "TiBe12", "space_group": "I4/mmm", "property": "relaxed structure and ground state", "method": {"name": "PBE", "program": "dft", "in_general": "The crystal is relaxed with density functional theory in a plane-wave PAW code, using PBE, a GGA functional, with spin. DFT starts from a learned potential's guess (PET-MAD or PET-OMat) where that lies near the starting structure, and from the starting structure too where the guess goes far. A few collinear magnetic orders are tried wherever a moment survives, and the relaxation keeps the starting symmetry unless such an order lowers it. All this is at 0 K, for perfectly ordered crystals, without zero-point energy, spin–orbit coupling, a Hubbard U or long-range dispersion forces."}, "structure": {"cell": {"a": 7.322, "c": 4.155}, "sites": [["Ti", "2a", 0, 0, 0], ["Be", "8f", 0.25, 0.25, 0.25], ["Be", "8i", 0.3511, 0, 0], ["Be", "8j", 0.2824, 0.5, 0]], "relaxed_in": "PBE", "starting_structure": "a calculated one from the Materials Project", "before_relaxation": {"space_group": "I4/mmm", "cell": {"a": 7.325, "c": 4.164}, "sites": [["Ti", "2a", 0, 0, 0], ["Be", "8f", 0.25, 0.25, 0.25], ["Be", "8i", 0.3508, 0, 0], ["Be", "8j", 0.2829, 0.5, 0]]}}, "values": {"volume_Å3_per_atom": 8.57, "density_g_per_cm3": 2.33, "formation_energy_eV_per_atom": -0.144, "band_gap_eV": 0.0, "magnetic_order": "none"}, "notes_on_the_results": {"notes": ["Relaxed TiBe₁₂: space group I4/mmm, 13 atoms in the primitive cell, 8.57 Å³ per atom, 2.33 g/cm³", "Neighbours: Ti has 20 Be (4 at 2.57, 8 at 2.62 and 8 at 2.79 Å). Be1 has 10 Be (2 at 2.08, 4 at 2.12 and 4 at 2.23 Å) and 2 Ti at 2.79 Å [icosahedron]. Be2 has 13 Be at 2.18 to 2.59 Å and 1 Ti at 2.57 Å. Be3 has 10 Be at 2.12 to 2.34 Å and 2 Ti at 2.62 Å [distorted icosahedron].", "Formation energy: −0.144 eV per atom, from hcp Ti (space group P6_3/mmc) and hcp Be (space group P6_3/mmc).", "Magnetism: no moments. No lower state came from starting with parallel or opposed spins.", "Band gap (PBE): none, so it is a metal. The density of states at the Fermi level, averaged over about 0.1 eV, is 0.23 per eV per atom."]}, "run_times": {"this_calculation": ["PBE single point, 7 runs: from 3 s (13 atoms, 320 k-points, light settings) to 26 s (13 atoms, 320 k-points, spin-polarised, light settings) on 4 vCPUs, summing to 84 s.", "PBE single point, 2 runs (26 atoms, spin-polarised, light settings): 4 s (180 k-points) and 11 s (160 k-points) on 16 vCPUs.", "PBE relaxation (13 atoms, 360 k-points, 6 steps): 5 s on 4 vCPUs (AMD EPYC).", "PBE relaxation (13 atoms, 768 k-points, 6 steps): 3 s on 16 vCPUs (AMD EPYC).", "PBE single point with band energies (13 atoms, 384 k-points, bands at 195 k-points): 41 s on 4 vCPUs (Intel Xeon).", "Together these used 13 vCPU-minutes."]}}